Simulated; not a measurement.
{"formula": "KIrS2", "space_group": "R-3m", "property": "spin–orbit splittings at the band edges", "method": {"name": "r²SCAN with spin–orbit coupling", "program": "dft", "known_error": "In our tests on 11 semiconductors with no atom heavier than tellurium, r²SCAN's split-off energies were typically 5% under the measured ones (in Carrier and Wei, arXiv:cond-mat/0403409), while its gaps are usually too narrow, and its spin splittings have had only one test against measurement (Sakano et al., arXiv:1205.3005)."}, "notes": ["The bands, and so the gap, were made self-consistent with spin–orbit coupling, with no atom moved.", "The crystal has an inversion, which with time reversal keeps every level twofold, so no band's spins are split.", "Coordinates of k are in the reciprocal axes of the conventional cell.", "The remaining notes are on the crystal's structure and ground state.", "The gap in r²SCAN is typically 20 to 30% too narrow, by our tests."], "values": {"r²SCAN_gap_without_the_coupling_eV": 1.51, "r²SCAN_gap_with_the_coupling_eV": 1.52, "valence_top_at": "near k = (0.17, 0, 1.17)", "conduction_bottom_at": "near k = (0.25, 0, 0.81)", "valence_spin_splitting_meV": 0, "valence_spin_splitting_coefficient_α_eV_Å": 0, "conduction_spin_splitting_meV": 0, "conduction_spin_splitting_coefficient_α_eV_Å": 0}, "structure": {"cell": {"a": 3.707, "c": 20.125}, "sites": [["K", "3a", 0, 0, 0], ["Ir", "3b", 0, 0, 0.5], ["S", "6c", 0, 0, 0.2222]], "relaxed_in": "r²SCAN", "starting_structure": "a calculated one, made by putting other elements into a structure from the Materials Project or the Crystallography Open Database and relaxing it with the learned potential PET-OMat"}, "ground_state": {"method": "r²SCAN", "program": "dft", "energy_above_hull_meV_per_atom": 0, "magnetic_order": "none"}, "notes_on_the_results": {"notes": ["Without the coupling, neither edge is a threefold level that lies clear of the other bands, so no split-off energy is given."]}, "run_times": {"this_property": ["r²SCAN+SOC single point with band energies (4 atoms, 108 k-points, with a search for the band edges over many further k-points): 7 s on 4 vCPUs (Intel Xeon)."]}}